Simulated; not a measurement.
{"formula": "LaAuSb", "space_group": "P6_3/mmc", "property": "Seebeck coefficient against doping and temperature", "of": {"carriers": "holes"}, "method": {"name": "Boltzmann equation at a constant relaxation time, on r²SCAN's bands with spin–orbit coupling and without rVV10", "program": "The DFT code and BoltzTraP2 26.3.1", "known_error": "In our tests on six undoped semimetals at 300 K, it had the wrong sign in four, and missed the measured coefficients by 9 to 177 μV/K. In later tests with the DFT code on ScAs and WSi₂, whose bands overlap by over 1 eV, it had the right signs, and missed their small coefficients by up to 7 μV/K. Our only test on a doped crystal whose bands overlap by over 0.1 eV in r²SCAN was Cu₃SbSe₄, which is really a semiconductor, and there it missed measured coefficients by up to 340 μV/K. Our checks add no k-points between the lines that a note describes, so a value can occasionally be off by several times what they show, above all where many bands cross near an edge, as in a supercell."}, "notes": ["Each mass is that of one parabolic band with as many holes and the same conductivity or Seebeck coefficient. Those are of the holes alone, and count the undoped crystal's own among them.", "The values without an axis are for grains of all orientations side by side.", "While one sign of carrier conducts, the coefficient depends on how the relaxation time changes with energy, and not on its length. The second set of values has scattering in proportion to the density of states, which in doped crystals missed measurements by more, nearly always falling short, and sometimes had the wrong sign. Among undoped semimetals it had the measured sign in CoSi, NbP, NbAs, TaAs and ScAs, but on r²SCAN's bands not in Fe₂VAl.", "Doping only moves the Fermi level in the static crystal's bands, which is crude at 10²¹ per cm³. Phonon drag and polarons are left out, and whether the crystal can be so doped or so heated isn't calculated."], "caution": "Some of these results are doubtful; see the notes after them.", "structure": {"cell": {"a": 4.662, "c": 16.991}, "sites": [["La", "2a", 0, 0, 0], ["La", "2b", 0, 0, 0.25], ["Au", "4f", "1/3", "2/3", 0.1611], ["Sb", "4f", "1/3", "2/3", 0.6115]], "relaxed_in": "r²SCAN+rVV10", "starting_structure": "a measured one from the Crystallography Open Database"}, "values": {"net_doping_per_cm3": [1e+18, 1e+19, 1e+20, 1e+21], "seebeck_coefficient_microvolt_per_K": {"300 K": [36, 40, 32, 15], "600 K": [13, 17, 37, 40], "900 K": [-2, 1, 24, 62]}, "seebeck_coefficient_with_scattering_by_density_of_states_microvolt_per_K": {"300 K": [-9, -9, 13, -27], "600 K": [9, 9, 9, -39], "900 K": [15, 15, 10, -37]}, "seebeck_coefficient_by_axis_microvolt_per_K": {"a": {"300 K": [37, 39, 29, 17], "600 K": [17, 21, 36, 37], "900 K": [1, 4, 24, 54]}, "c": {"300 K": [33, 42, 45, 11], "600 K": [-1, 5, 41, 48], "900 K": [null, null, 24, null]}}, "conductivity_over_relaxation_time_1e18_per_ohm_m_s": {"300 K": [10, 11, 15, 32], "600 K": [13, 13, 15, 32], "900 K": [16, 16, 17, 32]}, "conductivity_over_relaxation_time_by_axis_1e18_per_ohm_m_s": {"a": {"300 K": [13, 14, 19, 36], "600 K": [15, 16, 18, 37], "900 K": [19, 19, 20, 37]}, "c": {"300 K": [5.4, 5.7, 9.0, 22], "600 K": [7.9, 8.0, 9.2, 23], "900 K": [10, 10, 11, 24]}}, "undoped_seebeck_coefficient_microvolt_per_K": {"300 K": 36, "600 K": 13, "900 K": -2}, "undoped_seebeck_coefficient_with_scattering_by_density_of_states_microvolt_per_K": {"300 K": -9, "600 K": 9, "900 K": 15}, "undoped_seebeck_coefficient_by_axis_microvolt_per_K": {"a": {"300 K": 37, "600 K": 17, "900 K": 1}, "c": {"300 K": 32, "600 K": -2, "900 K": null}}, "undoped_conductivity_over_relaxation_time_1e18_per_ohm_m_s": {"300 K": 10, "600 K": 13, "900 K": 16}, "undoped_conductivity_over_relaxation_time_by_axis_1e18_per_ohm_m_s": {"a": {"300 K": 13, "600 K": 15, "900 K": 19}, "c": {"300 K": 5.4, "600 K": 7.9, "900 K": 10}}, "undoped_carriers_of_each_sign_per_cm3": {"300 K": 3.2e+19, "600 K": 5.9e+19, "900 K": 1e+20}, "fermi_level_below_the_valence_band_top_eV": {"300 K": [0.05, 0.05, 0.11, 0.44], "600 K": [0.04, 0.05, 0.1, 0.42], "900 K": [0.05, 0.05, 0.1, 0.4]}, "conductivity_mass_in_electron_masses": {"300 K": [0.16, 0.17, 0.23, 0.89], "600 K": [0.24, 0.25, 0.29, 0.87], "900 K": [0.34, 0.35, 0.38, 0.87]}, "seebeck_mass_in_electron_masses": {"300 K": [0.53, 0.53, 0.43, 0.51], "600 K": [0.47, 0.46, 0.42, 0.67], "900 K": [0.45, 0.45, 0.44, 0.74]}, "highest_power_factor_over_relaxation_time_1e10_W_per_m_K2_s": {"300 K": 2.2, "600 K": 5.0, "900 K": 13}, "doping_at_that_power_factor_per_cm3": {"300 K": 4e+19, "600 K": 1e+21, "900 K": 1e+21}, "seebeck_coefficient_at_that_power_factor_microvolt_per_K": {"300 K": 41, "600 K": 40, "900 K": 62}, "overlap_of_these_bands_eV": 0.19}, "ground_state": {"method": "r²SCAN+rVV10", "program": "dft", "energy_above_hull_meV_per_atom": 4, "magnetic_order": "none"}, "notes_on_the_results": {"notes": ["The undoped crystal's own electrons and holes change the coefficient by 10 μV/K or more up to 10²⁰ per cm³ at 300 K, up to 10²⁰ at 600 K and up to 10²⁰ at 900 K, and the second set's often at heavier doping and lower temperature too. Those values, of which some even have their sign reversed, hang on the overlap, and on giving electrons and holes the same relaxation time. r²SCAN can close a real gap.", "The bands have an overlap of 0.19 eV, against an overlap of 0.21 eV without spin–orbit coupling. A narrow gap or an overlap can change much with the method, and these results with it. r²SCAN puts empty f bands too low and filled ones too high, so these results would be unreliable if the narrow f bands of La lay near a band edge, which this calculation doesn't tell.", "The sums count the calculated bands' states within 1.2 eV of the band edges, with BoltzTraP2's limit on the Fermi function's argument (fd._FD_XMAX) set to 60. For the second set, our script finds the mean squared velocity at each energy in bins of 0.005 meV, on up to eight randomly shifted k-meshes.", "BoltzTraP2 interpolated the bands from 394 k-points that symmetry leaves distinct, and misses further points near the edges by about 2 meV. The crystal's lattice planes lie up to 17.0 Å apart, so each k-point near a band edge was put on a line of 12 across the zone, at right angles to those planes. As a check, the sums were repeated with lines of half as many, and with a Fourier series that is smoother from one line to the next, and on a coarser mesh of the interpolated bands, each time with other random shifts. That changes the given tables of Seebeck coefficients and conductivities by 4% or less, with a coefficient's size taken as at least 86 μV/K and at most 500. Any that it changes by over 5%, or doesn't give, is null, as is an axis's coefficient wherever its conductivity is. So is any mass or power factor that rests on one, or itself changes by over 10%, or whose best doping isn't settled.", "If the real crystal has a gap, even HSE06 may leave it too narrow or closed, since the structure was relaxed without one, which can move the bonds that set it.", "The undoped values hang on the overlap, and the coefficient above all on the assumption that electrons and holes have the same relaxation time. At 300 and 900 K the two sets disagree even in its sign, so the bands alone don't settle it.", "The highest power factor is sought among the dopings of 10¹⁷ to 10²¹ per cm³ that give the coefficient the carriers' own sign, and leave the Fermi level within 0.5 eV of the overlap. At 600 and 900 K it is still rising at one of those limits. At 300, 600 and 900 K its coefficient is under 100 μV/K in size, so the carriers' own conduction of heat would leave a poor thermoelectric."]}, "run_times": {"this_property": ["r²SCAN single point, 3 runs (12 atoms): from 11 s (50 k-points) to 30 s (363 k-points) on 4 vCPUs (AMD EPYC), summing to 58 s.", "r²SCAN single point with band energies, 2 runs (12 atoms, 243 k-points): 15 s (bands at 78 k-points) and 28 s (bands at 218 k-points) on 16 vCPUs (AMD EPYC).", "r²SCAN single point with band energies, 2 runs (12 atoms, 243 k-points): 22 s (bands at 23 k-points) and 22 s (bands at 18 k-points) on 4 vCPUs (AMD EPYC).", "r²SCAN+SOC single point with band energies, 6 runs (12 atoms, 243 k-points): from 33 s (bands at 20 k-points) to 3.3 min (bands at 134 k-points) on 16 vCPUs, summing to 8.7 min.", "BoltzTraP2, band interpolation and Boltzmann transport, 4 runs (12 atoms, 16 bands): from 26 s (394 irreducible k-points) to 58 s (316 irreducible k-points) on 4 vCPUs (Intel Xeon), summing to 3.0 min.", "Together these used 2.8 vCPU-hours."]}}